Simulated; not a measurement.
{"title": "Diffusion of O through C49 TiSi₂, as an interstitial", "series": ["Light impurities in C49 TiSi₂, between the sites", "O in silicides, between the sites"], "method": "Plane-wave PAW DFT in VASP 6.6.1, in a neutral periodic cell of the ideal crystal, of fixed size, with no spin–orbit coupling. The supercells have no spin, though PBEsol tested the guest's main structures for a moment. The learned potentials PET-OMat-S 1.0 and PET-MAD-S 1.6 proposed structures and shaped the optimiser's steps, and give none of the values. r²SCAN relaxed them with quicker settings: a coarse 2×2×2 k-mesh, a smearing of 0.2 eV, a cutoff of 400 eV, and softer PAW datasets, some with fewer semicore shells. Those also gave the guest's force constants, by central differences with the host held still. Its final energies are single points at 500 eV, with the recommended or harder datasets, on a 5×5×5 mesh in the coarse mesh's density (Harris's energy), extrapolated from a smearing of 0.1 eV to none. For those each structure was given any symmetry that it had within 0.1 Å, and stretched to those datasets' lattice, which was relaxed at 800 eV. r²SCAN+rVV10, PBEsol and RPBE gave single points at those structures on the coarse mesh, stretched to each one's own lattice (for r²SCAN+rVV10 only to first order, by the pressure), and take r²SCAN's correction for the mesh and its force constants. Each relaxed its own gases and elements.", "search": "Between them the potentials found 24 forms and tried 183 paths. r²SCAN's runs on those that could matter numbered 29 for single points, 3 for relaxations and 8 for searches for saddles. Each new saddle that converged was followed down to its ends. Twenty random cases were searched again, harder and from another seed but with the same potentials. They gave no path that was over 0.02 eV (1%) lower. The guest may push out a host atom that stays near, but the crystal has no other defect. In a real film, grain boundaries are often much faster than the lattice.", "definitions": "A migration barrier is the highest saddle of the lowest path found on which the guest can travel without end in those directions, over its lowest form. Directions are on the conventional cell's three axes. The diffusivity is a lone interstitial's, from harmonic transition-state theory for each hop found, summed over the crystal's network of them. It counts only the guest's own vibrations, and leaves out the host's, tunnelling, recrossing, expansion, melting and changes of phase. The theory fails where a barrier is under a few kT, and an error of 0.1 eV is 0.75 decades at 400 °C. The activation energy and D₀ are those of the tangent to ln D against 1/kT. The permeability is the interstitials' steady flux times a film's thickness, with 1 bar of each named gas on one side and no guest on the other. It assumes a dilute solution, surfaces in equilibrium with the gases, and that no compound of the guest forms, so under a reactive gas it's only a coefficient, to be scaled down to the guest's real activity. A relaxation volume is the defect's swelling of the crystal at a fixed shape: the rise in the cell's pressure times its volume, over the bulk modulus for an even scaling of the perfect crystal. A free crystal's can differ much where the crystal is anisotropic or its atoms shift under pressure, and a small one even in sign. The strain energy is roughly what the even swelling would release, and hasn't been taken off.", "known_errors": "The main method was set against measurements of B, C, N or O in compounds: 1 of its activation energies was off by 8% (0.17 eV too high). That had too few cases for a verdict. Any other quantity here is unchecked. In tests, a still finer mesh moved barriers by up to 0.04 eV (3%) in eight cases, harder datasets at 600 eV by up to 0.01 eV (1%) in six, and a self-consistent density by as much in five. The fine mesh's own correction can be 0.2 eV (about 10%), so the path that the coarse one chose may not be quite the lowest. The cell's size wasn't tested. Relaxation volumes come from the coarse mesh, and were up to 12% off for five interstitials, and probably about 20% for copper's vacancy, though one doubtful test gave 50%. A hop that seemed to lie well under the highest had only one single point, which can miss its top.", "host": {"name": "C49 TiSi₂", "structure": "ZrSi₂ type (C49)", "space_group": "Cmcm (63)", "r²SCAN lattice constants, Å": [3.53, 13.537, 3.567], "r²SCAN bulk modulus, under a uniform stretch with no relaxation, GPa": 145, "supercell": "120 sites, about 13 Å or more from their images", "formation energy, eV per atom": {"r²SCAN": -0.54, "r²SCAN+rVV10": -0.57, "PBEsol": -0.67, "RPBE": -0.52}, "r²SCAN mean Bader charges, e": {"Ti": 1.23, "Si": -0.61}}, "traps": "In r²SCAN, the Si vacancy binds this guest by 1.19 eV. In r²SCAN, the Ti vacancy binds this guest by 1.04 eV. With vacancies in equilibrium, r²SCAN has at most about 10^-4 of the guests as interstitials at 400 °C. So a measured diffusivity would be that much lower, unless the guest moves faster with vacancies, which wasn't calculated. Such traps lower the effective diffusivity, but not the steady permeation by interstitials.", "values": {"migration barrier along [0 0 1], eV": {"static": {"r²SCAN": 0.69, "r²SCAN+rVV10": 0.7, "PBEsol": 0.67, "RPBE": 0.59}, "with zero-point energies": {"r²SCAN": 0.66, "r²SCAN+rVV10": 0.67, "PBEsol": 0.64, "RPBE": 0.57}}, "migration barrier within the (0 1 0) plane, eV": {"static": {"r²SCAN": 0.76, "r²SCAN+rVV10": 0.76, "PBEsol": 0.69, "RPBE": 0.64}, "with zero-point energies": {"r²SCAN": 0.73, "r²SCAN+rVV10": 0.74, "PBEsol": 0.67, "RPBE": 0.61}}, "migration barrier in all three dimensions, eV": {"static": {"r²SCAN": 1.11, "r²SCAN+rVV10": 1.12, "PBEsol": 1.03, "RPBE": 0.94}, "with zero-point energies": {"r²SCAN": 1.09, "r²SCAN+rVV10": 1.1, "PBEsol": 1.02, "RPBE": 0.92}}, "agreement": "r²SCAN, r²SCAN+rVV10, PBEsol and RPBE put the lowest static barrier from 0.59 to 0.70 eV, a spread of 16% of r²SCAN's value.", "diffusivity in the fastest direction": {"direction, in r²SCAN at 400 °C": "along [0 0 1]", "log₁₀ D, with D in m²/s": {"100 °C": {"r²SCAN": -15.7, "r²SCAN+rVV10": -15.8, "PBEsol": -15.3, "RPBE": -14.3}, "400 °C": {"r²SCAN": -11.5, "r²SCAN+rVV10": -11.6, "PBEsol": -11.3, "RPBE": -10.7}, "800 °C": {"r²SCAN": -9.6, "r²SCAN+rVV10": -9.6, "PBEsol": -9.4, "RPBE": -9.1}}, "activation energy at 400 °C, eV": {"r²SCAN": 0.69, "r²SCAN+rVV10": 0.7, "PBEsol": 0.67, "RPBE": 0.59}, "log₁₀ D₀ at 400 °C, with D₀ in m²/s": {"r²SCAN": -6.3, "r²SCAN+rVV10": -6.3, "PBEsol": -6.3, "RPBE": -6.3}}, "diffusivity in the slowest direction": {"direction, in r²SCAN at 400 °C": "along [0 1 0]", "log₁₀ D, with D in m²/s": {"100 °C": {"r²SCAN": -20.7, "r²SCAN+rVV10": -20.8, "PBEsol": -19.7, "RPBE": -18.3}, "400 °C": {"r²SCAN": -14.0, "r²SCAN+rVV10": -14.1, "PBEsol": -13.5, "RPBE": -12.7}, "800 °C": {"r²SCAN": -11.0, "r²SCAN+rVV10": -11.1, "PBEsol": -10.7, "RPBE": -10.2}}, "activation energy at 400 °C, eV": {"r²SCAN": 1.09, "r²SCAN+rVV10": 1.1, "PBEsol": 1.02, "RPBE": 0.92}, "log₁₀ D₀ at 400 °C, with D₀ in m²/s": {"r²SCAN": -5.9, "r²SCAN+rVV10": -5.9, "PBEsol": -5.9, "RPBE": -5.9}}, "log₁₀ of the permeability in the fastest direction, in atoms m⁻¹ s⁻¹": {"under O₂": {"100 °C": {"r²SCAN": 17.0, "r²SCAN+rVV10": 18.0, "PBEsol": 17.4, "RPBE": 12.3}, "400 °C": {"r²SCAN": 17.2, "r²SCAN+rVV10": 17.8, "PBEsol": 17.5, "RPBE": 14.6}, "800 °C": {"r²SCAN": 17.4, "r²SCAN+rVV10": 17.8, "PBEsol": 17.6, "RPBE": 15.8}}, "under H₂O and H₂": {"100 °C": {"r²SCAN": -11.3, "r²SCAN+rVV10": -10.3, "PBEsol": -13.0, "RPBE": -14.5}, "400 °C": {"r²SCAN": 2.7, "r²SCAN+rVV10": 3.3, "PBEsol": 1.8, "RPBE": 0.9}, "800 °C": {"r²SCAN": 9.3, "r²SCAN+rVV10": 9.7, "PBEsol": 8.8, "RPBE": 8.3}}}}, "the lowest form, in r²SCAN": {"form": "The guest lies 1.5 Å from the nearest site, which is one of Si.", "guest's nearest atoms' distances, Å": {"Si": [1.7, 1.76], "Ti": [2.09, 2.09]}, "guest's Bader charge, e": -1.71, "guest's Bader volume, Å³": 9.9, "quanta of the guest's vibrations, meV": [44, 65, 79], "relaxation volume, Å³": 10.2, "strain energy of the fixed cell, eV": 0.03, "atoms around the guest (x y z from it, Å)": "Si -0.37 1.66 0.00; Si 1.35 -1.14 0.00; Ti -0.45 -0.60 -1.95; Ti -0.45 -0.60 1.95; Si -2.22 -1.29 0.00; Si 1.39 1.51 -1.88; Si 1.39 1.51 1.88; Si -2.18 1.44 -1.80; Si -2.18 1.44 1.80; Ti -0.42 -3.36 0.00; Si 3.09 1.42 0.00; Si 1.33 -2.69 -1.76; Si 1.33 -2.69 1.76"}, "the highest saddle for travel along [0 0 1], in r²SCAN": {"on a hop in which": "the guest moves 1.34 Å", "form": "The guest lies 1.12 Å from the nearest site, which is one of Si.", "guest's nearest atoms' distances, Å": {"Si": [1.68, 1.93, 1.93], "Ti": [2.02]}, "guest's Bader charge, e": -1.75, "guest's Bader volume, Å³": 10.3, "quanta of the guest's vibrations across the path, meV": [49, 89], "relaxation volume, Å³": 11.1, "strain energy of the fixed cell, eV": 0.03, "atoms around the guest (x y z from it, Å)": "Si -1.55 0.65 0.00; Si 0.76 0.35 1.74; Si 0.76 0.35 -1.74; Ti 0.79 -1.86 0.00; Si 2.62 0.31 0.00; Si 0.67 2.92 0.00; Si -1.08 -2.28 -1.77; Si -1.08 -2.28 1.77; Ti -1.12 2.39 1.83; Ti -1.12 2.39 -1.83; Ti -2.90 -1.65 0.00; Si -2.89 0.31 1.87; Si -2.89 0.31 -1.87"}, "the highest saddle for travel within the (0 1 0) plane, in r²SCAN": {"on a hop in which": "the guest moves 1.49 Å", "form": "The guest lies 1.44 Å from the nearest site, which is one of Si.", "guest's nearest atoms' distances, Å": {"Si": [1.71, 1.79, 2.09], "Ti": [2.03]}, "guest's Bader charge, e": -1.74, "guest's Bader volume, Å³": 10.1, "quanta of the guest's vibrations across the path, meV": [54, 80], "relaxation volume, Å³": 11.4, "strain energy of the fixed cell, eV": 0.03, "atoms around the guest (x y z from it, Å)": "Si 0.74 1.33 0.77; Si -1.00 -1.41 0.49; Ti 0.84 -1.00 -1.55; Si -1.11 1.15 -1.34; Ti 0.77 -0.86 2.44; Si -1.06 1.16 2.37; Si 2.48 -1.46 0.49; Si -2.78 1.12 0.49; Si 2.51 1.13 -1.29; Ti -2.83 -0.86 -1.33; Si 0.73 1.13 -3.04; Ti -1.03 3.14 0.50; Si -1.02 -2.98 -1.28"}, "the highest saddle for travel in all three dimensions, in r²SCAN": {"on a hop in which": "the guest moves 1.12 Å", "form": "The guest lies 1.28 Å from the nearest site, which is one of Si.", "guest's nearest atoms' distances, Å": {"Si": [1.66, 2.02], "Ti": [2.0, 2.05]}, "guest's Bader charge, e": -1.66, "guest's Bader volume, Å³": 9.8, "quanta of the guest's vibrations across the path, meV": [68, 88], "relaxation volume, Å³": 12.9, "strain energy of the fixed cell, eV": 0.04, "atoms around the guest (x y z from it, Å)": "Si 1.42 0.66 0.55; Ti -0.86 1.16 -1.38; Si 1.09 -1.16 -1.23; Ti -0.71 -1.83 0.58; Si -2.56 0.51 0.54; Ti -0.71 1.07 2.35; Si 1.12 -1.10 2.34; Si -2.49 -1.09 -1.24; Si -0.71 3.05 0.53; Si 1.05 0.43 -3.01; Ti 2.91 1.09 -1.30; Ti 2.86 -1.73 0.53; Si 1.06 3.03 -1.24"}, "path": {"about": "These hops can be repeated without end, with any steps between forms that differ by under 0.35 Å, which are taken to have no barrier and aren't listed. Energies here are r²SCAN's with the quicker settings, which can be 0.1 eV or more off, over form A, which is the lowest. A form with no energy wasn't fully relaxed in DFT, and its shape may be a learned potential's. A is in none of these hops, so the barrier includes their forms' height over it, and reaching them from A may cost more.", "forms": {"A": {"energy, eV": 0.0, "form": "The guest lies 1.5 Å from the nearest site, which is one of Si.", "guest's nearest atoms' distances, Å": {"Si": [1.7, 1.76], "Ti": [2.09, 2.09]}}, "B": {"energy, eV": null, "form": "The guest lies 1.38 Å from the nearest site, which is one of Si.", "guest's nearest atoms' distances, Å": {"Si": [1.69, 1.69], "Ti": [1.99]}}}, "hops": [{"from": "B", "to": "B", "in which": "the guest moves 1.14 Å", "top, eV": 0.54}, {"from": "B", "to": "B", "in which": "the guest moves 1.34 Å", "top, eV": 0.67}]}, "run_times": ["a perfect crystal, relaxed in r²SCAN in VASP, 4 runs (2 to 6 atoms): 74 to 1,802 s each on 32 vCPUs (AMD EPYC, Intel Xeon).", "a perfect crystal, relaxed in PBEsol in VASP, 3 runs (2 to 6 atoms): 35 to 1,110 s each on 32 vCPUs (AMD EPYC).", "a perfect crystal, relaxed in RPBE in VASP, 3 runs (2 to 6 atoms): 33 to 1,062 s each on 32 vCPUs (AMD EPYC, Intel Xeon).", "a perfect crystal, relaxed in r²SCAN+rVV10 in VASP, 3 runs (2 to 6 atoms): 77 to 1,292 s each on 32 vCPUs (AMD EPYC, Intel Xeon).", "a reference gas, relaxed in r²SCAN in VASP, with its vibrations, 3 runs (2 to 3 atoms): 197 to 478 s each on 16 vCPUs (AMD EPYC).", "a reference gas, relaxed in PBEsol in VASP, with its vibrations, 3 runs (2 to 3 atoms): 195 to 297 s each on 16 vCPUs (AMD EPYC, Intel Xeon).", "a reference gas, relaxed in RPBE in VASP, with its vibrations, 3 runs (2 to 3 atoms): 90 to 297 s each on 16 vCPUs (AMD EPYC, Intel Xeon).", "a reference gas, relaxed in r²SCAN+rVV10 in VASP, with its vibrations, 3 runs (2 to 3 atoms): 550 to 1,077 s each on 16 vCPUs (AMD EPYC).", "single points in r²SCAN and r²SCAN+rVV10 in VASP, with Bader charges by critic2, and r²SCAN's levels on the fine mesh, 8 runs (120 to 121 atoms): 3,893 to 8,493 s each on 32 vCPUs (AMD EPYC, Intel Xeon).", "a PBEsol single point in VASP, on the coarse mesh, 8 runs (120 to 121 atoms): 499 to 980 s each on 16 vCPUs (AMD EPYC, Intel Xeon).", "a RPBE single point in VASP, on the coarse mesh, 8 runs (120 to 121 atoms): 515 to 1,000 s each on 16 vCPUs (AMD EPYC, Intel Xeon).", "a search for forms and paths with the learned potential PET-OMat-S 1.0, which only proposes structures (121 atoms): 1,895 s on 8 vCPUs (Intel Xeon).", "a search for forms and paths with the learned potential PET-MAD-S 1.6, which only proposes structures (121 atoms): 1,623 s on 8 vCPUs (AMD EPYC).", "the choice of the next runs, with any further paths from the learned potential PET-OMat-S 1.0, 5 runs: 2 to 4 s each on 4 vCPUs (AMD EPYC, Intel Xeon).", "a r²SCAN single point in VASP, to screen a proposed structure, 29 runs (121 atoms): 550 to 1,338 s each on 16 vCPUs (AMD EPYC, Intel Xeon).", "a r²SCAN relaxation in VASP, with the guest's force constants, 3 runs (121 atoms): 1,990 to 4,387 s each on 32 vCPUs (AMD EPYC).", "a r²SCAN search for a saddle in VASP, with the guest's force constants and a descent to its ends, 8 runs (121 atoms): 3,878 to 9,470 s each on 32 vCPUs (AMD EPYC, Intel Xeon).", "PBEsol single points in VASP, with and without spin, 2 runs (121 atoms): 2,059 to 2,480 s each on 16 vCPUs (AMD EPYC)."]}